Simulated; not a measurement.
{"series": "Permittivity and gap: rutile TiO₂ with 4 M for Ti and 4 Sb for Ti in 8 formula units, in the lowest arrangement found, stress-free", "what_changes": "M", "about": "These values are gathered from the members' own records, and the series may have further members that aren't given here. A pair of members is compared in the methods that have both. The methods disagree on it if two put it in opposite orders, each by more than any stated margin, and it's otherwise too close to tell if one is within that margin. Signs are counted likewise. A percentage is null where the mean size is within the margin. Agreement between methods doesn't show that they're right.", "quantities": [{"quantity": "1000 over the mean static permittivity", "methods_and_checks": ["DFT in VASP at 0 K, in small ordered cells, from structures that the learned potential PET-MAD proposed. Each functional has its own relaxations. A ferroelectric cell's permittivity is that of one frozen domain. So a dopant or strain that makes it more polar can lower it here, and yet raise it at room temperature, by bringing the Curie point nearer. No such permittivity has a check against measurements. Of the checks against measurements that bear on such cells, r²SCAN+rVV10 passed 1 and missed 3, as the members' records say. It missed the check of changes with doping and alloying. A doped cell is one arrangement in one shape of cell, either of which can decide the sign of a change. Undoped rutile TiO₂ is much too soft here. Its permittivity in r²SCAN+rVV10 is about 270 along a and 440 along c, against a measured 90 and 167 at room temperature, and 115 and 251 at 4 K (Samara and Peercy). So it probably turns polar too readily with strain or dopants. In PBEsol even the stress-free crystal distorts, by its vibration at (½, ½, ¼), which the real one doesn't."], "members": [{"member": "Al", "note": "As the cell repeats, its added Al and Sb atoms form an endless network of sites under 4.7 Å apart.", "r²SCAN+rVV10": 93.9, "PBEsol": 87.7, "LDA": 91.8}, {"member": "Ga", "note": "As the cell repeats, its added Ga and Sb atoms form an endless network of sites under 4.7 Å apart. Its own record lists a doubt.", "r²SCAN+rVV10": 81.4, "PBEsol": 75.1, "LDA": 79.1}, {"member": "In", "note": "As the cell repeats, its added In and Sb atoms form an endless network of sites under 4.7 Å apart. Its own record lists a doubt.", "r²SCAN+rVV10": 80.1, "PBEsol": 74.1, "LDA": 77.7}, {"member": "Sc", "note": "As the cell repeats, its added Sb and Sc atoms form an endless network of sites under 4.7 Å apart.", "r²SCAN+rVV10": 72.2, "PBEsol": 66.7, "LDA": 69.9}], "agreement": {"margin": 0.7, "all methods": {"on_each_member's_sign": {"agree": 4, "disagree": 0}, "on_each_pair's_order": {"agree": 6, "disagree": 0}}, "PBEsol against r²SCAN+rVV10": {"on_each_member's_sign": {"agree": 4, "disagree": 0}, "on_each_pair's_order": {"agree": 6, "disagree": 0}, "mean_difference": -6.0, "mean_absolute_difference_as_percent_of_the_mean_size": 7.3, "mean_absolute_difference_in_changes_between_members_as_percent_of_their_mean_size": 3.9}, "LDA against r²SCAN+rVV10": {"on_each_member's_sign": {"agree": 4, "disagree": 0}, "on_each_pair's_order": {"agree": 6, "disagree": 0}, "mean_difference": -2.28, "mean_absolute_difference_as_percent_of_the_mean_size": 2.8, "mean_absolute_difference_in_changes_between_members_as_percent_of_their_mean_size": 1.4}}}, {"quantity": "the permittivity between fields of ±1 MV/cm along the most polarisable axis", "methods_and_checks": ["DFT in VASP at 0 K, in small ordered cells, from structures that the learned potential PET-MAD proposed. Each functional has its own relaxations. Of the checks against measurements that bear on such cells, r²SCAN+rVV10 passed none and missed 1, as the members' records say. A doped cell is one arrangement in one shape of cell, either of which can decide the sign of a change."], "members": [{"member": "Al", "note": "As the cell repeats, its added Al and Sb atoms form an endless network of sites under 4.7 Å apart.", "r²SCAN+rVV10": 11.4, "PBEsol": 12.3, "LDA": 11.7}, {"member": "Ga", "note": "As the cell repeats, its added Ga and Sb atoms form an endless network of sites under 4.7 Å apart. Its own record lists a doubt.", "r²SCAN+rVV10": 13.0, "PBEsol": 14.5, "LDA": 13.6}, {"member": "In", "note": "As the cell repeats, its added In and Sb atoms form an endless network of sites under 4.7 Å apart. Its own record lists a doubt.", "r²SCAN+rVV10": 13.7, "PBEsol": 15.0, "LDA": 14.3}, {"member": "Sc", "note": "As the cell repeats, its added Sb and Sc atoms form an endless network of sites under 4.7 Å apart.", "r²SCAN+rVV10": 14.6, "PBEsol": 15.7, "LDA": 15.0}], "agreement": {"margin": 0.4, "all methods": {"on_each_member's_sign": {"agree": 4, "disagree": 0}, "on_each_pair's_order": {"agree": 6, "disagree": 0}}, "PBEsol against r²SCAN+rVV10": {"on_each_member's_sign": {"agree": 4, "disagree": 0}, "on_each_pair's_order": {"agree": 6, "disagree": 0}, "mean_difference": 1.2, "mean_absolute_difference_as_percent_of_the_mean_size": 9.1, "mean_absolute_difference_in_changes_between_members_as_percent_of_their_mean_size": 19.4}, "LDA against r²SCAN+rVV10": {"on_each_member's_sign": {"agree": 4, "disagree": 0}, "on_each_pair's_order": {"agree": 6, "disagree": 0}, "mean_difference": 0.475, "mean_absolute_difference_as_percent_of_the_mean_size": 3.6, "mean_absolute_difference_in_changes_between_members_as_percent_of_their_mean_size": 10.7}}}, {"quantity": "the gap, in eV", "methods_and_checks": ["DFT in VASP at 0 K, in small ordered cells, from structures that the learned potential PET-MAD proposed. Each functional has its own relaxations, but for the hybrids and any G₀W₀, which are on the r²SCAN+rVV10 structures. Of the checks against measurements that bear on such cells, HSE06 passed 1 and missed none, as the members' records say. A doped cell is one arrangement in one shape of cell, either of which can decide the sign of a change."], "members": [{"member": "Al", "note": "As the cell repeats, its added Al and Sb atoms form an endless network of sites under 4.7 Å apart.", "r²SCAN+rVV10": 2.53, "PBEsol": 1.63, "LDA": 1.86, "HSE06": 3.69, "dielectric-dependent hybrid": 4.38}, {"member": "Ga", "note": "As the cell repeats, its added Ga and Sb atoms form an endless network of sites under 4.7 Å apart. Its own record lists a doubt.", "r²SCAN+rVV10": 1.86, "PBEsol": 0.98, "LDA": 1.25, "HSE06": 3.05, "dielectric-dependent hybrid": 3.46}, {"member": "In", "note": "As the cell repeats, its added In and Sb atoms form an endless network of sites under 4.7 Å apart. Its own record lists a doubt.", "r²SCAN+rVV10": 1.47, "PBEsol": 0.64, "LDA": 0.9, "HSE06": 2.61, "dielectric-dependent hybrid": 2.94}, {"member": "Sc", "note": "As the cell repeats, its added Sb and Sc atoms form an endless network of sites under 4.7 Å apart.", "r²SCAN+rVV10": 2.31, "PBEsol": 1.58, "LDA": 1.71, "HSE06": 3.48, "dielectric-dependent hybrid": 3.91}], "agreement": {"margin": 0.02, "all methods": {"on_each_member's_sign": {"agree": 4, "disagree": 0}, "on_each_pair's_order": {"agree": 6, "disagree": 0}}, "PBEsol against r²SCAN+rVV10": {"on_each_member's_sign": {"agree": 4, "disagree": 0}, "on_each_pair's_order": {"agree": 6, "disagree": 0}, "mean_difference": -0.835, "mean_absolute_difference_as_percent_of_the_mean_size": 40.9, "mean_absolute_difference_in_changes_between_members_as_percent_of_their_mean_size": 15.4}, "LDA against r²SCAN+rVV10": {"on_each_member's_sign": {"agree": 4, "disagree": 0}, "on_each_pair's_order": {"agree": 6, "disagree": 0}, "mean_difference": -0.612, "mean_absolute_difference_as_percent_of_the_mean_size": 30.0, "mean_absolute_difference_in_changes_between_members_as_percent_of_their_mean_size": 8.5}, "HSE06 against r²SCAN+rVV10": {"on_each_member's_sign": {"agree": 4, "disagree": 0}, "on_each_pair's_order": {"agree": 6, "disagree": 0}, "mean_difference": 1.17, "mean_absolute_difference_as_percent_of_the_mean_size": 57.0, "mean_absolute_difference_in_changes_between_members_as_percent_of_their_mean_size": 4.4}, "dielectric-dependent hybrid against r²SCAN+rVV10": {"on_each_member's_sign": {"agree": 4, "disagree": 0}, "on_each_pair's_order": {"agree": 6, "disagree": 0}, "mean_difference": 1.63, "mean_absolute_difference_as_percent_of_the_mean_size": 79.8, "mean_absolute_difference_in_changes_between_members_as_percent_of_their_mean_size": 31.4}}}]}